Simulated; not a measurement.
{"material": "amorphous Al₀.₈Hf₀.₂O₁.₆ on monolayer MoSe₂", "family": "amorphous insulators on monolayer channels", "design": {"channel": "MoSe2", "host": "Al", "guest": "Hf", "share": 0.2, "nitrogen": 0}, "what": "one periodic stack of amorphous Al₀.₈Hf₀.₂O₁.₆ and monolayer MoSe₂, with two interfaces", "formula": "Al44Hf11Mo12H8O92Se24", "method": "A stack is periodic, with one perfect trigonal prismatic sheet of 12 formula units between the two faces of a film of the insulator. The film was melted and quenched alone by the learned potential PET-MAD, with every mass set to 25 u, and four hydrogens on each face, which extra anions balance (two H₂O in an oxide). Restraints kept it within 21 Å, the anions apart, and each hydrogen on an anion near its face. That potential, with D3's dispersion, laid the sheet on the film and set the stack's height. Then r²SCAN+rVV10 relaxed its atoms for up to about eight steps at Γ, and r²SCAN at one other k-point lined up the sheet and the film's middle by the potentials at their atoms. The insulator's edges are medians over 6 cells of the glass alone, which PET-MAD quenched and r²SCAN relaxed. They are from PBE0 with 1/ε∞ of exact exchange, in one snapshot of PET-MAD's zero-point and 300 K vibrations. The sheet is cut from the 2H crystal, as r²SCAN+rVV10 relaxes that. Its edges are the free sheet's in HSE06, each moved as spin–orbit coupling moves r²SCAN's. The code is our DFT code, but for the crystal, the spin–orbit shifts and the glass's ε∞, which are VASP's.", "check_against_measurements": {"summary": "This method failed its check, against 20 barriers for holes by photoemission on MoS₂ and WS₂ of one or more layers. A change of insulator was 1.31 eV off (root mean square), where 0.5 was allowed and predicting no change gives 1.28. The values were 1.0 eV off, and the worst, one each of TiO₂ and ZnO, 2.5 eV. Three changes of channel on silica were 0.95 eV off, against 0.57. Six conduction edges by internal photoemission were from 0.4 eV too low to 1.4 eV too high. These figures are from before hydrogen was tethered to the anions in the melt. The channel's gap, which the barrier for electrons subtracts, is unchecked, as are the density, the permittivity and the bonds.", "properties": {}}, "caveats": ["The barriers rest on the dipoles of the film's faces, which the potential and the assumed amount of hydrogen set, and the standard errors leave that out. The potential feels no long-range field, and nothing keeps a film unpolarised. So a stack's barriers are for the film's middle, between faces whose own can differ by 2 eV. An insulator that is grown on a sheet may meet it quite differently, and its screening of the sheet's gap isn't included.", "A stack has a gap if r²SCAN gives it over 0.3 eV at its one k-point. The others are averaged in, and the mean is unsound if they are the majority.", "By our own rule, a cell is partly crystallised if its cations' strongest Bragg peak is over half a perfect crystal's. Glassy ones have 0.15 to 0.4 of it, and some lie between.", "The hybrid's gaps of these glasses can miss those of real films by about 2 eV either way. Silica's is 9.9 eV against a measured 8.9 (Afanas'ev and Stesmans, 2000).", "The quick quench leaves defects in some films, such as molecules of water, or silicon with under four anions."], "this_stack": {"electron_barrier_ev": 2.254, "hole_barrier_ev": 3.025, "r2scan_gap_at_one_k_point_ev": 2.001}, "mean_of_all_stacks": {"electron_barrier_ev": 2.006, "hole_barrier_ev": 3.273, "percent_with_a_gap": 100.0}, "partly_crystallised": false, "strongest_bragg_peak_of_the_cations": 0.264, "closest_pair_across_without_hydrogen": {"atoms": "Se–O", "angstrom": 2.95}, "hydrogens_on_no_anion": 0, "oxygens_with_two_or_more_hydrogens": 0, "quench_ps": 14.1, "structure_from_learned_potential": {"lattice_angstrom": [[11.46, 0.0, 0.0], [-5.73, 9.924, 0.0], [0.0, 0.0, 26.576]], "sites_fractional": [["Mo", 0.1614, 0.668, 0.0617], ["Se", 0.8293, 0.3353, 0.9997], ["Se", 0.8279, 0.334, 0.1238], ["Mo", 0.3247, 0.9986, 0.0629], ["Se", 0.9942, 0.6677, 0.9994], ["Se", 0.9949, 0.6683, 0.1241], ["Mo", 0.1608, 0.1673, 0.0619], ["Se", 0.8286, 0.834, 0.9984], ["Se", 0.8261, 0.835, 0.1231], ["Mo", 0.3276, 0.5011, 0.0609], ["Se", 0.9962, 0.1691, 0.999], ["Se", 0.9929, 0.1668, 0.1234], ["Mo", 0.4945, 0.8351, 0.0604], ["Se", 0.1609, 0.5014, 0.999], ["Se", 0.1624, 0.5018, 0.1237], ["Mo", 0.4934, 0.3343, 0.0623], ["Se", 0.1607, 0.0007, 0.9997], ["Se", 0.1589, 0.0006, 0.1247], ["Mo", 0.6615, 0.6677, 0.0607], ["Se", 0.3276, 0.3333, 0.9993], ["Se", 0.3271, 0.3354, 0.1241], ["Mo", 0.8283, 0.0015, 0.0603], ["Se", 0.4947, 0.6678, 0.9983], ["Se", 0.4949, 0.6687, 0.1219], ["Mo", 0.6612, 0.1681, 0.0612], ["Se", 0.3264, 0.835, 0.9991], ["Se", 0.3292, 0.8332, 0.124], ["Mo", 0.8282, 0.5013, 0.0618], ["Se", 0.4891, 0.1648, 0.0017], ["Se", 0.4945, 0.167, 0.1243], ["Mo", 0.9939, 0.8346, 0.0618], ["Se", 0.6606, 0.4987, 0.9992], ["Se", 0.6612, 0.5022, 0.1239], ["Mo", 0.9958, 0.3352, 0.0616], ["Se", 0.6612, 0.0026, 0.9981], ["Se", 0.6623, 0.0019, 0.1218], ["Hf", 0.8469, 0.4718, 0.4412], ["O", 0.1678, 0.5025, 0.8008], ["Al", 0.1053, 0.7332, 0.4277], ["O", 0.7394, 0.5186, 0.3955], ["Hf", 0.0883, 0.2699, 0.5336], ["Hf", 0.0002, 0.815, 0.5162], ["Al", 0.3723, 0.4577, 0.6769], ["O", 0.8616, 0.3283, 0.4113], ["O", 0.0898, 0.8854, 0.7543], ["Al", 0.1879, 0.3615, 0.7709], ["O", 0.5264, 0.258, 0.3534], ["Al", 0.1485, 0.7298, 0.612], ["O", 0.0052, 0.2809, 0.7702], ["O", 0.6441, 0.6594, 0.4441], ["Hf", 0.3835, 0.2546, 0.7659], ["Hf", 0.966, 0.447, 0.7896], ["Al", 0.8019, 0.6389, 0.803], ["O", 0.2937, 0.0453, 0.3144], ["Hf", 0.188, 0.8381, 0.3184], ["O", 0.4105, 0.6769, 0.545], ["O", 0.936, 0.0159, 0.734], ["O", 0.8288, 0.079, 0.3844], ["O", 0.726, 0.9399, 0.482], ["O", 0.7416, 0.1194, 0.7475], ["O", 0.715, 0.1639, 0.4831], ["O", 0.1048, 0.1638, 0.5962], ["Hf", 0.3935, 0.7667, 0.3719], ["O", 0.5498, 0.5591, 0.5247], ["O", 0.3258, 0.3203, 0.3417], ["O", 0.8148, 0.2919, 0.8281], ["O", 0.0694, 0.8369, 0.3782], ["O", 0.9424, 0.6796, 0.4586], ["Al", 0.4489, 0.8342, 0.5704], ["O", 0.4629, 0.3918, 0.4319], ["O", 0.5733, 0.2436, 0.7712], ["O", 0.212, 0.4073, 0.7031], ["O", 0.9405, 0.2209, 0.6656], ["Al", 0.5029, 0.389, 0.3661], ["Al", 0.4669, 0.896, 0.7988], ["O", 0.6371, 0.8845, 0.5749], ["O", 0.9252, 0.8013, 0.8241], ["O", 0.0158, 0.6005, 0.6539], ["Al", 0.6028, 0.2134, 0.5086], ["O", 0.6317, 0.2378, 0.9107], ["O", 0.8747, 0.1101, 0.5571], ["Al", 0.4742, 0.0969, 0.3364], ["O", 0.8558, 0.9459, 0.6402], ["O", 0.8621, 0.8605, 0.5437], ["Al", 0.2276, 0.4029, 0.3517], ["Al", 0.7455, 0.8285, 0.5943], ["O", 0.2313, 0.8478, 0.6667], ["O", 0.8654, 0.7361, 0.6917], ["O", 0.3482, 0.8191, 0.299], ["O", 0.3368, 0.0898, 0.7317], ["O", 0.8085, 0.8241, 0.3675], ["O", 0.1559, 0.9686, 0.8483], ["O", 0.4266, 0.1085, 0.4925], ["Hf", 0.0071, 0.0037, 0.8039], ["O", 0.0983, 0.3891, 0.5967], ["O", 0.7216, 0.4996, 0.8441], ["Al", 0.7124, 0.9138, 0.358], ["Al", 0.2792, 0.6659, 0.7813], ["O", 0.1125, 0.9935, 0.6606], ["Hf", 0.5409, 0.759, 0.4805], ["O", 0.2378, 0.2552, 0.5068], ["O", 0.4024, 0.9766, 0.3884], ["O", 0.7091, 0.4887, 0.6885], ["O", 0.1544, 0.9873, 0.5448], ["Al", 0.681, 0.0303, 0.5306], ["Al", 0.203, 0.9534, 0.7048], ["O", 0.0669, 0.5606, 0.4462], ["Al", 0.7107, 0.6541, 0.3861], ["O", 0.2682, 0.1343, 0.415], ["O", 0.065, 0.7643, 0.2629], ["O", 0.6746, 0.3908, 0.4883], ["O", 0.5685, 0.8047, 0.3134], ["O", 0.5773, 0.8459, 0.4044], ["O", 0.5571, 0.3829, 0.6009], ["Hf", 0.6431, 0.3085, 0.8431], ["O", 0.1892, 0.4677, 0.5142], ["Al", 0.9392, 0.1158, 0.6183], ["Al", 0.6836, 0.6347, 0.6907], ["O", 0.275, 0.6704, 0.7168], ["O", 0.1965, 0.7186, 0.375], ["Al", 0.2883, 0.2893, 0.4455], ["Al", 0.4944, 0.6245, 0.3041], ["O", 0.0729, 0.306, 0.3247], ["Al", 0.9465, 0.9107, 0.6863], ["O", 0.4747, 0.9474, 0.7344], ["Al", 0.5152, 0.9041, 0.2733], ["Al", 0.1978, 0.5213, 0.4527], ["Al", 0.3052, 0.9806, 0.5364], ["O", 0.5785, 0.192, 0.6707], ["O", 0.4847, 0.5962, 0.2408], ["O", 0.4565, 0.7286, 0.7941], ["O", 0.8755, 0.0513, 0.83], ["O", 0.234, 0.631, 0.6204], ["O", 0.3555, 0.6668, 0.4402], ["O", 0.934, 0.4271, 0.7167], ["Hf", 0.0847, 0.4613, 0.6635], ["Al", 0.8901, 0.575, 0.6986], ["O", 0.5371, 0.8683, 0.2132], ["Al", 0.8344, 0.1778, 0.4372], ["Al", 0.9786, 0.9196, 0.392], ["O", 0.9766, 0.9417, 0.4566], ["Al", 0.5015, 0.0823, 0.6186], ["O", 0.822, 0.0144, 0.2993], ["O", 0.5111, 0.6097, 0.7009], ["O", 0.5777, 0.5601, 0.3413], ["O", 0.3754, 0.4446, 0.7817], ["Al", 0.572, 0.3454, 0.6617], ["O", 0.3565, 0.0892, 0.5986], ["Al", 0.9574, 0.1423, 0.3364], ["O", 0.0595, 0.066, 0.3513], ["Al", 0.5373, 0.5192, 0.5872], ["O", 0.284, 0.8133, 0.808], ["O", 0.0461, 0.6373, 0.8389], ["Al", 0.3676, 0.8264, 0.6854], ["O", 0.3733, 0.4816, 0.6112], ["O", 0.9685, 0.1746, 0.4721], ["O", 0.4335, 0.2555, 0.8431], ["O", 0.5948, 0.0241, 0.8324], ["Al", 0.2394, 0.1415, 0.3489], ["O", 0.0245, 0.7176, 0.5692], ["O", 0.5059, 0.9114, 0.5087], ["Al", 0.3318, 0.0272, 0.4372], ["O", 0.9006, 0.5873, 0.7662], ["Al", 0.5058, 0.613, 0.7683], ["Al", 0.8903, 0.9959, 0.4969], ["O", 0.3427, 0.5767, 0.3382], ["O", 0.4313, 0.3435, 0.6948], ["Al", 0.1918, 0.0744, 0.6024], ["O", 0.1848, 0.1967, 0.7853], ["O", 0.4766, 0.9179, 0.634], ["O", 0.2061, 0.8776, 0.4689], ["Al", 0.5905, 0.127, 0.7309], ["O", 0.6646, 0.6658, 0.6219], ["Al", 0.2717, 0.5394, 0.5747], ["O", 0.6106, 0.1344, 0.5665], ["O", 0.5741, 0.0583, 0.3004], ["O", 0.2146, 0.3896, 0.419], ["Al", 0.9033, 0.1571, 0.726], ["O", 0.2914, 0.8389, 0.5667], ["Al", 0.1019, 0.8106, 0.8129], ["Al", 0.7664, 0.114, 0.816], ["O", 0.6742, 0.6462, 0.7673], ["Al", 0.5942, 0.4977, 0.4736], ["H", 0.8259, 0.9737, 0.2683], ["H", 0.5213, 0.7778, 0.2091], ["H", 0.4549, 0.5118, 0.2241], ["H", 0.043, 0.7342, 0.2288], ["H", 0.2499, 0.0358, 0.8511], ["H", 0.1041, 0.6425, 0.8662], ["H", 0.6109, 0.1467, 0.9169], ["H", 0.4015, 0.2932, 0.8682]]}, "structure_after_r2scan": {"lattice_angstrom": [[11.46, 0.0, 0.0], [-5.73, 9.924, 0.0], [0.0, 0.0, 26.576]], "sites_fractional": [["Mo", 0.1152, 0.7097, 0.0583], ["Se", 0.7821, 0.3774, 0.9963], ["Se", 0.7816, 0.3761, 0.1211], ["Mo", 0.2812, 0.0428, 0.0585], ["Se", 0.9483, 0.7097, 0.9957], ["Se", 0.9489, 0.7099, 0.121], ["Mo", 0.1144, 0.2091, 0.0583], ["Se", 0.7817, 0.8764, 0.9958], ["Se", 0.7809, 0.8751, 0.1211], ["Mo", 0.2808, 0.5418, 0.0574], ["Se", 0.947, 0.2088, 0.996], ["Se", 0.9482, 0.2095, 0.1211], ["Mo", 0.4479, 0.8756, 0.0586], ["Se", 0.1137, 0.5426, 0.9954], ["Se", 0.1156, 0.5429, 0.1206], ["Mo", 0.4477, 0.3758, 0.0582], ["Se", 0.1146, 0.0426, 0.9957], ["Se", 0.1146, 0.0428, 0.1209], ["Mo", 0.6146, 0.7093, 0.0581], ["Se", 0.281, 0.3746, 0.9953], ["Se", 0.2813, 0.3763, 0.1205], ["Mo", 0.7813, 0.0422, 0.0589], ["Se", 0.4482, 0.7097, 0.9953], ["Se", 0.4461, 0.7071, 0.1198], ["Mo", 0.615, 0.2101, 0.0582], ["Se", 0.2819, 0.8765, 0.9959], ["Se", 0.2819, 0.8762, 0.1212], ["Mo", 0.7821, 0.5432, 0.0586], ["Se", 0.4477, 0.2093, 0.9958], ["Se", 0.4481, 0.2097, 0.1209], ["Mo", 0.948, 0.8761, 0.0583], ["Se", 0.6152, 0.5426, 0.9958], ["Se", 0.6145, 0.5426, 0.1207], ["Mo", 0.9481, 0.3762, 0.0585], ["Se", 0.6148, 0.0412, 0.9969], ["Se", 0.6145, 0.0438, 0.1209], ["Hf", 0.8597, 0.4674, 0.4454], ["O", 0.1774, 0.4842, 0.8019], ["Al", 0.1186, 0.7303, 0.4287], ["O", 0.7362, 0.5166, 0.4069], ["Hf", 0.103, 0.2645, 0.5358], ["Hf", 0.0105, 0.8096, 0.517], ["Al", 0.3851, 0.4411, 0.6765], ["O", 0.8727, 0.3267, 0.4128], ["O", 0.0993, 0.8696, 0.755], ["Al", 0.1977, 0.3444, 0.7717], ["O", 0.541, 0.2584, 0.3524], ["Al", 0.1585, 0.7185, 0.6109], ["O", 0.015, 0.2657, 0.7704], ["O", 0.6401, 0.6585, 0.4427], ["Hf", 0.3918, 0.2374, 0.7664], ["Hf", 0.9754, 0.4304, 0.7909], ["Al", 0.8109, 0.6199, 0.8044], ["O", 0.3039, 0.0435, 0.3148], ["Hf", 0.1985, 0.8355, 0.3197], ["O", 0.4263, 0.6675, 0.544], ["O", 0.9452, 0.9992, 0.7346], ["O", 0.8423, 0.0784, 0.3861], ["O", 0.7384, 0.9376, 0.4828], ["O", 0.751, 0.1027, 0.7476], ["O", 0.7288, 0.1599, 0.4855], ["O", 0.1171, 0.1531, 0.5973], ["Hf", 0.4052, 0.7649, 0.3714], ["O", 0.5818, 0.5505, 0.5253], ["O", 0.3364, 0.3169, 0.342], ["O", 0.8228, 0.274, 0.8282], ["O", 0.0827, 0.8369, 0.38], ["O", 0.9552, 0.6773, 0.4585], ["Al", 0.4584, 0.8224, 0.571], ["O", 0.474, 0.3869, 0.4321], ["O", 0.5817, 0.2247, 0.7718], ["O", 0.2266, 0.3915, 0.7039], ["O", 0.9521, 0.2066, 0.6663], ["Al", 0.5125, 0.3855, 0.3663], ["Al", 0.4738, 0.8767, 0.798], ["O", 0.6484, 0.8761, 0.5761], ["O", 0.9346, 0.7829, 0.8248], ["O", 0.028, 0.5881, 0.6528], ["Al", 0.6149, 0.2071, 0.5113], ["O", 0.6227, 0.203, 0.9091], ["O", 0.8879, 0.1005, 0.5581], ["Al", 0.4846, 0.0956, 0.3362], ["O", 0.8662, 0.9315, 0.6403], ["O", 0.871, 0.8515, 0.5439], ["Al", 0.24, 0.4013, 0.3523], ["Al", 0.7533, 0.8147, 0.5946], ["O", 0.2389, 0.8326, 0.6666], ["O", 0.8771, 0.7217, 0.6925], ["O", 0.3589, 0.8169, 0.2987], ["O", 0.3456, 0.0736, 0.732], ["O", 0.8189, 0.8235, 0.3696], ["O", 0.1648, 0.9506, 0.8491], ["O", 0.4392, 0.1029, 0.4936], ["Hf", 0.0158, 0.9857, 0.8045], ["O", 0.1206, 0.3857, 0.5996], ["O", 0.7311, 0.4793, 0.8449], ["Al", 0.7237, 0.9154, 0.3587], ["Al", 0.2854, 0.6468, 0.7816], ["O", 0.1224, 0.9799, 0.6611], ["Hf", 0.5517, 0.76, 0.4791], ["O", 0.2519, 0.2517, 0.5078], ["O", 0.4131, 0.9756, 0.3881], ["O", 0.7218, 0.474, 0.6894], ["O", 0.1665, 0.979, 0.5455], ["Al", 0.6928, 0.0242, 0.5327], ["Al", 0.2116, 0.9374, 0.7054], ["O", 0.0805, 0.5581, 0.4486], ["Al", 0.7165, 0.6542, 0.3873], ["O", 0.2802, 0.1318, 0.4156], ["O", 0.0677, 0.7561, 0.2672], ["O", 0.6904, 0.3818, 0.4909], ["O", 0.579, 0.8016, 0.3144], ["O", 0.5879, 0.8538, 0.4045], ["O", 0.5708, 0.3667, 0.6022], ["Hf", 0.6488, 0.2873, 0.8435], ["O", 0.2015, 0.4621, 0.5157], ["Al", 0.9507, 0.1021, 0.6193], ["Al", 0.6958, 0.62, 0.6916], ["O", 0.2729, 0.6477, 0.7167], ["O", 0.2077, 0.7157, 0.3756], ["Al", 0.3008, 0.2866, 0.4465], ["Al", 0.5074, 0.6222, 0.3039], ["O", 0.0848, 0.3052, 0.3255], ["Al", 0.956, 0.8958, 0.6865], ["O", 0.4811, 0.9268, 0.7335], ["Al", 0.5267, 0.9016, 0.2732], ["Al", 0.211, 0.5182, 0.4544], ["Al", 0.316, 0.9689, 0.5357], ["O", 0.5893, 0.1762, 0.6722], ["O", 0.5014, 0.5997, 0.2405], ["O", 0.4633, 0.7098, 0.7928], ["O", 0.8845, 0.0345, 0.83], ["O", 0.2574, 0.6295, 0.6219], ["O", 0.3657, 0.6654, 0.4398], ["O", 0.9508, 0.4183, 0.7173], ["Hf", 0.1059, 0.4584, 0.6664], ["Al", 0.9038, 0.5612, 0.6991], ["O", 0.5656, 0.8745, 0.214], ["Al", 0.8473, 0.1762, 0.4391], ["Al", 0.99, 0.918, 0.3934], ["O", 0.9892, 0.9405, 0.458], ["Al", 0.5116, 0.069, 0.6198], ["O", 0.8329, 0.0147, 0.301], ["O", 0.5218, 0.5924, 0.7016], ["O", 0.591, 0.5566, 0.3409], ["O", 0.3856, 0.4269, 0.7826], ["Al", 0.5849, 0.3299, 0.6631], ["O", 0.367, 0.0755, 0.5997], ["Al", 0.9692, 0.1422, 0.3377], ["O", 0.07, 0.0644, 0.3527], ["Al", 0.5557, 0.5048, 0.5868], ["O", 0.2917, 0.7951, 0.8075], ["O", 0.0566, 0.6199, 0.8397], ["Al", 0.3714, 0.8041, 0.6836], ["O", 0.391, 0.4704, 0.6107], ["O", 0.9822, 0.1747, 0.4739], ["O", 0.4399, 0.2366, 0.8433], ["O", 0.6018, 0.0063, 0.831], ["Al", 0.249, 0.1383, 0.3497], ["O", 0.0341, 0.7073, 0.5683], ["O", 0.5166, 0.9078, 0.5107], ["Al", 0.3448, 0.0257, 0.4376], ["O", 0.9117, 0.5722, 0.767], ["Al", 0.5158, 0.5948, 0.769], ["Al", 0.9019, 0.9928, 0.4987], ["O", 0.356, 0.5739, 0.3383], ["O", 0.443, 0.3271, 0.6952], ["Al", 0.2042, 0.0637, 0.6036], ["O", 0.1932, 0.1795, 0.7858], ["O", 0.4843, 0.9037, 0.6341], ["O", 0.2213, 0.8747, 0.4696], ["Al", 0.5979, 0.107, 0.7316], ["O", 0.677, 0.6528, 0.6229], ["Al", 0.2898, 0.5317, 0.5759], ["O", 0.6237, 0.126, 0.5686], ["O", 0.5838, 0.0551, 0.3007], ["O", 0.2287, 0.3881, 0.4198], ["Al", 0.9136, 0.1414, 0.7263], ["O", 0.2997, 0.8258, 0.5659], ["Al", 0.1101, 0.7933, 0.8134], ["Al", 0.7747, 0.0966, 0.8163], ["O", 0.6846, 0.6293, 0.7682], ["Al", 0.6154, 0.4961, 0.4699], ["H", 0.8265, 0.9827, 0.2672], ["H", 0.5505, 0.7839, 0.2104], ["H", 0.4791, 0.5189, 0.2224], ["H", 0.0228, 0.6933, 0.2405], ["H", 0.2584, 0.0181, 0.8531], ["H", 0.114, 0.6256, 0.8673], ["H", 0.5849, 0.1069, 0.9126], ["H", 0.4065, 0.2741, 0.868]]}, "definitions": "The barrier for holes is the channel's valence edge less the insulator's, and that for electrons is the insulator's conduction edge less the channel's. By our own rule, the glass's valence edge passes over one filled level for every 20 anions, which in oxides usually puts it 0.2 to 0.7 eV under the highest, and with nitrogen can put it further. Its conduction edge passes over up to as many empty levels that are spread over fewer than ten atoms.", "run_times": ["r²SCAN and HSE06 on the channel in our DFT code, 2 runs (3 to 12 atoms): 10 to 58 s each on 16 vCPUs (AMD EPYC).", "melt, quench and vibrations of the glass with PET-MAD, 6 runs (117 atoms): 940 to 1,363 s each on 4 vCPUs (Intel Xeon).", "r²SCAN relaxation of the glass in our DFT code, 6 runs (117 atoms): 84 to 136 s each on 16 vCPUs (AMD EPYC).", "levels of the glass in our DFT code, once with HSE06 and twice with dielectric-dependent PBE0, 6 runs (117 atoms): 218 to 411 s each on 16 vCPUs (AMD EPYC).", "melt and quench of the film with PET-MAD, 16 runs (155 atoms): 2,540 to 5,944 s each on 4 vCPUs (AMD EPYC).", "relaxation of the sheet on the film with PET-MAD and D3, 16 runs (191 atoms): 430 to 1,486 s each on 4 vCPUs (AMD EPYC, Intel Xeon).", "r²SCAN+rVV10 relaxation of the stack in our DFT code, 16 runs (191 atoms): 97 to 291 s each on 16 vCPUs (AMD EPYC)."]}